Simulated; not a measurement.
{"formula": "U20Si16C3", "space_group": "P6/mmm", "property": "core-level shift in X-ray photoemission", "of": {"line": "C 1s", "reference": "graphite, in space group 194"}, "method": {"name": "r²SCAN without spin–orbit coupling, with a core electron lifted to the Fermi level on one atom in a supercell of 78 atoms, and the valence electrons relaxed (ΔSCF). Our own script subtracts the reference crystal's result", "program": "VASP 6.6.1", "known_error": "Our only tests on magnets were ten lines of Fe, Co, Ni, NiO, Co₃Sn₂S₂, CuBi₂O₄ and VN (to which r²SCAN gives moments), of which divalent Cu's lay 1.5 eV below the measured one, and the others from 0.7 below to 0.4 above, while in ionic oxides without moments most lines were about 1 eV too high."}, "notes": ["The f states of U are treated as ordinary bands, without spin–orbit coupling or a correction for their correlation. If they lie at the Fermi level, both the hole's screening and the energy, which is counted from there, are less sure than usual.", "A positive shift is a higher binding energy than the reference's. The initial-state part is from the level's depth in the ground state, and the screening part is positive where the hole is screened less well than in the reference. Satellites, vibrations and surfaces are left out.", "The level's depth is from the crystal's own cell, and the screening part from two runs of the supercell with the same settings, with the hole and without. There the hole's atom is a species of its own, and the others may have softer PAW files.", "The reference was calculated at its measured structure.", "The remaining notes are on the crystal's structure and ground state.", "A partly filled 5f shell has several states in r²SCAN, and a calculation can end in one that is up to 0.1 eV per atom above the lowest, with another gap and another ranking of the magnetic orders. In our tests, r²SCAN's volumes for metals with moments on uranium ran from 4% too small to 7% too large.", "DFT can miss strong correlation in the 5f bands of uranium, so the real states at the Fermi level may be quite different.", "r²SCAN can give a metal moments that are too large, or that the real one lacks, and can choose the wrong order."], "caution": "The crystal's structure or ground state is in some doubt; see the notes after the results.", "structure": {"cell": {"a": 10.484, "c": 8.202}, "sites": [["U", "1a", 0, 0, 0], ["U", "1b", 0, 0, 0.5], ["U", "6i", 0.5, 0, 0.2813], ["U", "6l", 0.2144, 0.4288, 0], ["U", "6m", 0.2095, 0.419, 0.5], ["Si", "4h", "1/3", "2/3", 0.2533], ["Si", "12n", 0.2246, 0, 0.2488], ["C", "3f", 0.5, 0, 0]], "relaxed_in": "r²SCAN", "starting_structure": "a calculated one from the Materials Project"}, "values": {"binding_energy_from_the_fermi_level_eV": 281.68, "binding_energy_shift_eV": -2.72, "initial_state_part_eV": -1.17, "screening_part_eV": -1.55, "counted_from": "the Fermi level", "reference_counted_from": "the Fermi level"}, "ground_state": {"method": "r²SCAN", "program": "our DFT code", "energy_above_hull_meV_per_atom": 3, "magnetic_order": "ferrimagnetic", "kind_of_order_is_decided_in_this_method": false}, "notes_on_the_results": {"notes": ["The spins were started in the crystal's ferrimagnetic order. The reference, graphite, is calculated with no moments allowed, so any shift includes what the moments themselves do.", "The remaining notes are on the crystal's structure and ground state.", "The ground state's moments on uranium are the spins alone, without the orbital moments that spin–orbit coupling brings. The real moments on uranium, and their order, may be quite different, and in many such metals they vanish.", "The magnetic order is undecided, since the lowest states are too close to rank with confidence.", "In its magnetic order, a distortion strains the crystal by up to 0.4% and shifts atoms by up to 0.09 Å, which is averaged out in the structure that is given."]}, "run_times": {"this_property": ["VASP, r²SCAN ground state with its core levels, 2 runs: 23 s (4 atoms, 7,290 k-points) and 6.7 h (39 atoms, 120 k-points, spin-polarised) on 16 vCPUs.", "VASP, r²SCAN ΔSCF core-level binding energy from a ground state and a core-hole run, 2 runs: 6.3 min (96 atoms, 48 k-points) and 7.9 h (78 atoms, 3×3×3 k-mesh, spin-polarised) on 16 vCPUs (AMD EPYC).", "Together these used 236 vCPU-hours.", "Its runs, timed or not, include those on its reference."]}}